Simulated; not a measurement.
{"material": "amorphous Ge₃₆Se₃₇Te₂₇", "family": "selector and phase-change alloys", "design": {"base": "Ge", "second": "Te", "second_percent": 27, "third": "Se", "third_percent": 37, "fourth": null, "fourth_percent": 0}, "nominal_atomic_percent": {"Ge": 36.0, "Se": 37.0, "Te": 27.0}, "method": "One cell of this glass, which learned potentials quenched from the melt and DFT then relaxed. One cell's values scatter about the glass's. The melts were cooled under a load, which was chosen to bring six trial glasses near their measured densities. So fast a quench leaves more disorder than a real glass has, and the composition may really crystallise or unmix. VASP then calculated the cells in r²SCAN+rVV10 at one k-point, without spin. A cell counts as relaxed if no force is over 0.15 eV/Å. A learned potential proposes how the ions follow a strain or a field, and directions in which it slides are pinned. That can leave one cell's modulus a fifth too high. The moduli are Voigt's averages, an upper bound. Neighbours are counted within 0.4 Å of the sum of their covalent radii but not across four-membered rings, and their means are over the atoms. The mean bond length averages each kind of bond's median. The formation energy is from the elements' crystals and molecules, whose runs had their own cutoff and k-meshes, with no correction. The electrons' responses are plain r²SCAN's. The spectrum is of independent electrons on a finer mesh, with the empty bands raised by HSE06's shift. Tauc's line is fitted where α is 100,000 to 400,000 per cm. The index is at 1550 nm, from that spectrum alone. The index leaves out the defects' absorption, below the Tauc gap or under 0.25 eV in r²SCAN. A nearly gapless cell's index can be a fifth from the others'.", "check_against_measurements": {"summary": "Against measurements on chalcogenide films and glasses, this method's mean error, and its root-mean-square error in a change, were: density 3% low and 4% (32 cases, and 1 with no value); Young's modulus 14% low and 20% (32 cases); index 7% high and 11% (18 cases); dielectric constant κ 4% high and 24% (8 cases, and 2 with no value); Tauc gap 22% low and 29% (27 cases). Over amorphous materials of all sorts, they were 1% high and 2% for 50 bond lengths, and 1% high and 13% for 53 coordination numbers. Between like materials the Tauc gap did no better than predicting no change. There were too few cases to judge dielectric constant κ. No formation energy or thermal conductivity was compared.", "properties": {"density": {"bar": "met", "least_change_taken_as_resolved": "10%"}, "Young's modulus": {"bar": "missed, with an error in a change of 20%, against a bar of 13% and 44% for predicting no change", "least_change_taken_as_resolved": "22%"}, "refractive index": {"bar": "missed, with an error in a change of 11%, against a bar of 3.5% and 22% for predicting no change", "least_change_taken_as_resolved": "13%"}, "mean bond length": {"bar": "missed, with an error in a change of 2.7% among films, against a bar of 2% and 22% for predicting no change", "least_change_taken_as_resolved": "4%"}, "mean coordination number": {"bar": "missed, with an error in a change of 13% (15% among films), against a bar of 10% and 69% for predicting no change", "least_change_taken_as_resolved": "17%"}}, "failed": {"Tauc gap, between like materials": "an error in a change of 29%, against a bar of 9% and 24% for predicting no change"}}, "atoms_in_the_cell": {"Ge": 36, "Se": 37, "Te": 27}, "density_g_per_cm3": 4.836, "youngs_modulus_gpa": 19.951, "mean_coordination": 2.78, "mean_bond_length_angstrom": 2.51, "formation_energy_ev_per_atom": -0.083, "refractive_index": 3.328, "tauc_gap_ev": 0.768, "bulk_modulus_gpa": 14.311, "shear_modulus_gpa": 7.87, "hse06_gap_between_levels_at_gamma_ev": 1.041, "failures": ["It gave no response to a field. Its Born charges missed their sum rule by over 0.1 e an atom, as a stalled run's can, and it is left out."], "structure_from_the_learned_potential": {"cubic_cell_side_angstrom": 14.515, "positions_angstrom": {"Ge": [[7.499, 3.312, 5.176], [10.422, 13.956, 10.141], [9.626, 3.999, 0.539], [3.111, 8.386, 8.587], [9.394, 11.102, 5.786], [13.335, 5.527, 1.979], [1.438, 11.497, 13.379], [4.523, 1.178, 10.965], [11.041, 11.358, 2.448], [0.235, 8.723, 10.7], [11.274, 2.983, 3.834], [3.983, 2.27, 14.466], [10.531, 0.611, 0.775], [3.717, 3.425, 10.014], [7.514, 13.807, 5.584], [4.226, 9.705, 0.172], [12.448, 4.874, 10.239], [13.713, 8.809, 7.351], [5.899, 4.48, 7.021], [10.515, 2.952, 7.669], [7.021, 8.056, 8.319], [13.087, 1.064, 8.521], [6.929, 0.039, 9.387], [6.329, 7.066, 4.863], [1.545, 4.026, 2.077], [5.154, 3.401, 3.005], [0.309, 5.108, 9.469], [4.0, 6.022, 0.102], [8.644, 11.602, 14.468], [13.721, 8.664, 3.864], [6.562, 8.887, 0.132], [0.373, 12.732, 6.722], [7.42, 9.566, 2.41], [1.398, 7.776, 6.916], [12.851, 14.23, 13.004], [14.031, 12.123, 10.423]], "Se": [[10.335, 10.068, 7.8], [7.338, 10.304, 12.898], [3.153, 4.212, 13.258], [9.854, 4.159, 5.572], [4.072, 0.316, 13.169], [7.086, 11.569, 6.219], [6.899, 1.876, 10.85], [5.652, 14.398, 4.155], [10.988, 5.136, 2.402], [4.774, 13.642, 9.662], [0.685, 13.545, 12.31], [0.181, 4.639, 0.224], [0.062, 4.63, 3.828], [11.466, 2.55, 14.325], [13.169, 10.959, 3.687], [1.141, 6.568, 11.262], [2.573, 7.938, 0.091], [11.68, 12.435, 11.522], [1.253, 3.02, 10.047], [3.589, 5.369, 2.419], [10.178, 1.669, 10.99], [8.159, 7.441, 6.345], [4.478, 6.15, 6.0], [13.43, 7.879, 1.654], [8.379, 12.791, 10.006], [0.526, 14.144, 8.764], [13.187, 11.194, 7.444], [7.555, 0.983, 7.292], [13.066, 2.867, 7.055], [7.277, 11.889, 1.932], [11.326, 14.089, 7.964], [4.157, 2.941, 7.621], [12.81, 8.164, 9.452], [5.494, 8.982, 3.735], [1.802, 10.115, 9.631], [6.095, 2.78, 0.825], [0.94, 5.464, 7.191]], "Te": [[3.852, 11.055, 12.519], [12.382, 6.082, 12.572], [1.464, 1.634, 5.745], [12.236, 7.513, 5.649], [9.683, 5.775, 13.017], [10.404, 5.404, 8.852], [6.528, 5.721, 9.434], [5.106, 9.792, 7.887], [12.644, 13.646, 1.154], [9.647, 9.23, 3.8], [10.617, 9.958, 0.171], [7.282, 5.275, 3.214], [9.897, 13.504, 4.571], [2.766, 11.914, 5.994], [13.95, 9.863, 12.842], [2.405, 1.594, 1.944], [3.816, 11.549, 1.993], [9.151, 1.508, 2.833], [3.858, 6.431, 10.222], [8.823, 14.041, 13.616], [1.126, 11.54, 1.46], [6.474, 6.431, 13.875], [14.275, 14.278, 4.72], [8.829, 9.266, 9.717], [1.782, 8.393, 4.448], [3.899, 14.511, 6.085], [12.702, 2.196, 10.977]]}}, "structure_relaxed_by_dft": {"cubic_cell_side_angstrom": 14.556, "positions_angstrom": {"Ge": [[7.663, 3.362, 5.217], [10.392, 14.137, 10.185], [9.689, 3.929, 0.535], [3.051, 8.494, 8.641], [9.317, 11.213, 5.847], [13.412, 5.473, 1.974], [1.382, 11.464, 13.437], [4.524, 1.189, 10.933], [10.966, 11.279, 2.517], [0.182, 8.787, 10.797], [11.403, 3.035, 3.848], [4.067, 2.277, 14.456], [10.614, 0.535, 0.813], [3.697, 3.457, 10.016], [7.605, 14.027, 5.477], [4.237, 9.738, 0.236], [12.483, 4.947, 10.248], [13.725, 8.993, 7.385], [5.92, 4.435, 7.061], [10.576, 3.045, 7.662], [6.978, 8.029, 8.36], [13.092, 1.145, 8.561], [6.923, 0.085, 9.324], [6.268, 7.052, 4.903], [1.562, 3.96, 2.026], [5.11, 3.313, 3.041], [0.286, 5.2, 9.494], [3.985, 6.043, 0.156], [8.681, 11.592, 14.502], [13.725, 8.629, 3.868], [6.577, 8.92, 0.178], [0.289, 12.757, 6.828], [7.432, 9.612, 2.447], [1.373, 7.957, 6.908], [12.981, 14.345, 13.052], [14.06, 12.239, 10.432]], "Se": [[10.21, 9.878, 7.734], [7.318, 10.342, 12.942], [3.219, 4.238, 13.288], [9.983, 4.294, 5.548], [4.131, 0.316, 13.165], [7.021, 11.834, 6.197], [6.895, 1.901, 10.829], [6.176, 0.227, 3.76], [11.067, 5.151, 2.37], [4.768, 13.734, 9.547], [0.737, 13.567, 12.376], [0.197, 4.61, 0.18], [0.039, 4.441, 3.792], [11.563, 2.489, 14.415], [13.141, 10.914, 3.681], [1.114, 6.633, 11.345], [2.578, 7.975, 0.256], [11.727, 12.629, 11.516], [1.222, 3.093, 10.019], [3.553, 5.356, 2.441], [10.143, 1.804, 11.042], [8.117, 7.37, 6.386], [4.439, 6.091, 6.035], [13.529, 7.825, 1.639], [8.395, 12.911, 10.031], [0.447, 14.245, 8.868], [13.023, 11.331, 7.474], [7.641, 1.074, 7.27], [13.101, 2.932, 7.08], [7.372, 11.944, 1.957], [11.273, 14.283, 7.989], [4.313, 2.778, 7.711], [12.854, 8.194, 9.465], [5.502, 9.018, 3.785], [1.672, 10.225, 9.657], [6.147, 2.814, 0.833], [0.888, 5.629, 7.239]], "Te": [[3.754, 10.939, 12.523], [12.398, 6.111, 12.611], [2.069, 1.275, 5.827], [12.246, 7.56, 5.731], [9.733, 5.683, 13.044], [10.491, 5.543, 8.824], [6.448, 5.699, 9.464], [5.112, 9.836, 8.015], [12.722, 13.58, 1.09], [9.613, 9.218, 3.883], [10.602, 9.887, 0.2], [7.241, 5.261, 3.268], [10.068, 13.592, 4.652], [2.56, 11.628, 6.668], [13.837, 9.952, 12.907], [2.535, 1.564, 1.926], [3.864, 11.672, 1.983], [9.291, 1.515, 2.9], [3.759, 6.509, 10.238], [8.858, 14.065, 13.686], [1.159, 11.447, 1.483], [6.494, 6.41, 14.116], [14.48, 14.368, 4.819], [8.744, 9.378, 9.721], [1.719, 8.241, 4.366], [4.006, 13.881, 5.233], [12.696, 2.288, 11.004]]}}, "run_times": ["melt and quench on a learned NEP in LAMMPS, and an anneal on PET-MAD-S 1.6, 6 runs (100 atoms): 801 to 871 s each on 4 vCPUs (Intel Xeon).", "r²SCAN+rVV10 relaxation in VASP, 6 runs (100 atoms): 553 to 2,285 s each on 16 vCPUs (AMD EPYC).", "r²SCAN response to a field in VASP, 4 runs (100 atoms): 2,382 to 6,538 s each on 16 vCPUs (AMD EPYC).", "r²SCAN+rVV10 force constants in VASP, 3 runs (100 atoms): 502 to 999 s each on 16 vCPUs (AMD EPYC).", "r²SCAN+rVV10 elastic constants in VASP, 6 runs (100 atoms): 708 to 1,250 s each on 16 vCPUs (AMD EPYC, Intel Xeon).", "HSE06 levels in VASP, 4 runs (100 atoms): 197 to 278 s each on 16 vCPUs (AMD EPYC).", "r²SCAN optical spectrum in VASP, 4 runs (100 atoms): 682 to 723 s each on 16 vCPUs (AMD EPYC)."]}